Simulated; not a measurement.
{"formula": "YPd4Zn8", "space_group": "I4/mmm", "property": "electric field gradients and quadrupole couplings", "method": {"name": "r²SCAN", "program": "our DFT code", "known_error": "In our tests on 74 crystals, 83 quadrupole couplings of various elements lay typically 10% from the measured ones, and within 25% four times in five, though small ones can be far off."}, "notes": ["The gradients are for atoms at rest. Vzz is the tensor's principal value of largest size. A coupling is the size of eQVzz/h, for the isotope's tabulated quadrupole moment Q (Stone, IAEA, INDC(NDS)-0833, 2021). A site's number counts its element's sites in the structure's order.", "The gradient at Pd is what is left of large parts that cancel. In our repeats of gradients over 0.3 × 10²¹ V/m² that passed our other checks, our DFT code's and VASP's sizes differed by over a quarter at 3 of 36 sites of Pd and 12 of 55 of Pt."], "caution": "Some of these results are doubtful; see the notes after them.", "structure": {"cell": {"a": 8.675, "c": 5.417}, "sites": [["Y", "2a", 0, 0, 0], ["Pd", "8f", 0.25, 0.25, 0.25], ["Zn", "8i", 0.3484, 0, 0], ["Zn", "8j", 0.2822, 0.5, 0]], "relaxed_in": "r²SCAN", "starting_structure": "a calculated one from the Alexandria database"}, "values": {"sites": {"Y": {"Vzz_1e21_V_per_m2": 5.44, "asymmetry": 0.0}, "Pd": {"Vzz_1e21_V_per_m2": -6.39, "asymmetry": 0.34, "isotope": "105Pd", "quadrupole_coupling_size_MHz": 102, "highest_NQR_line_MHz": 29.9}, "Zn1": {"Vzz_1e21_V_per_m2": -4.47, "asymmetry": 0.21, "Vzz_axis": "at right angles to c", "isotope": "67Zn", "quadrupole_coupling_size_MHz": 13.2, "highest_NQR_line_MHz": 3.92}, "Zn2": {"Vzz_1e21_V_per_m2": -6.01, "asymmetry": 0.56, "Vzz_axis": "at right angles to c", "isotope": "67Zn", "quadrupole_coupling_size_MHz": 17.7, "highest_NQR_line_MHz": 5.05}}}, "ground_state": {"method": "r²SCAN", "program": "our DFT code", "energy_above_hull_meV_per_atom": 59, "magnetic_order": "none"}, "notes_on_the_results": {"notes": ["At Y and Pd, a coarser mesh of k-points may change the gradient by up to a quarter, or by 0.04 × 10²¹ V/m² where it is small."]}, "run_times": {"this_property": ["Our DFT code, r²SCAN single point with electric field gradients (13 atoms, 1,215 k-points): 11 s on 16 vCPUs (AMD EPYC).", "Our DFT code, r²SCAN single point with electric field gradients (13 atoms, 500 k-points): 35 s on 4 vCPUs (Intel Xeon).", "Together these used 5.3 vCPU-minutes."]}}